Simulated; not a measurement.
{"formula": "Li3BaP2", "space_group": "C2/m", "property": "Bader charges", "method": {"name": "r²SCAN, with Bader's analysis of the density", "program": "our DFT code", "known_error": "In our tests on over 100 crystals, our DFT code's and VASP's mean charges of an element differed by 0.01 e in the median, and by about 0.3 e at most, in perchlorates, where our DFT code's match a calculation with all the electrons."}, "notes": ["Sites are numbered by element in the order of the structure's list, and are given only where an element's atoms differ by 0.05 e or more.", "A Bader charge is not an oxidation state: in a salt it's usually smaller, and in an alloy it also counts how the atoms share the space.", "Our own script averages the atoms' charges, and gives any maximum of the density on a bond between two like atoms of a non-metal or metalloid to those atoms."], "values": {"mean_charges_e": {"Li": 0.86, "Ba": 1.27, "P": -1.92}, "charges_of_unlike_sites_e": {"P1": -2.33, "P2": -1.52}, "mean_basin_volumes_Å3": {"Li": 3.8, "Ba": 27.9, "P": 39.5}}, "structure": {"cell": {"a": 15.398, "b": 4.352, "c": 7.717, "beta": 113.84}, "sites": [["Li", "4i", 0.0246, 0, 0.3444], ["Li", "4i", 0.3195, 0, 0.552], ["Li", "4i", 0.3986, 0, 0.3082], ["Ba", "4i", 0.1533, 0, 0.0865], ["P", "4i", 0.1717, 0, 0.6515], ["P", "4i", 0.4843, 0, 0.8443]], "relaxed_in": "r²SCAN", "starting_structure": "a calculated one from the Alexandria database"}, "ground_state": {"method": "r²SCAN", "program": "our DFT code", "energy_above_hull_meV_per_atom": 5, "magnetic_order": "none"}, "notes_on_the_results": {"notes": ["The remaining notes are on the crystal's structure and ground state.", "At its size, the gap in r²SCAN is typically 20 to 40% too narrow, by our tests, and can be under half the real one."]}, "run_times": {"this_property": ["Our DFT code, r²SCAN single point with Bader charges (12 atoms, 200 k-points): 33 s on 4 vCPUs (Intel Xeon)."]}}